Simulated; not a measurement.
{"formula": "Rb2PdI2Br4", "space_group": "I4/mmm", "property": "effective masses", "method": {"name": "r²SCAN+rVV10 without spin–orbit coupling or phonons, as the bare bands' conductivity masses, averaged over each edge's carriers at 300 K", "program": "The DFT code and BoltzTraP2 26.3.1"}, "notes": ["A carrier's mass is the harmonic mean over directions.", "The distance to the next band is the least at one k-point, among the states within 0.1 eV of the edge.", "Spin–orbit coupling on its heavy atoms can change the masses markedly.", "Spin–orbit coupling splits a degenerate valence top, and can make the holes' density-of-states mass lighter.", "Coordinates of k are in the reciprocal axes of the conventional cell.", "The remaining notes are on the crystal's structure and ground state.", "With spin–orbit coupling a gap in r²SCAN+rVV10 is usually too narrow, so it needn't be nearer the real one than the gap without."], "caution": "Some of these results are doubtful; see the notes after them.", "structure": {"cell": {"a": 8.266, "c": 8.796}, "sites": [["Rb", "4d", 0, 0.5, 0.25], ["Pd", "2a", 0, 0, 0], ["I", "4e", 0, 0, 0.3364], ["Br", "8h", 0.2101, 0.2101, 0]], "relaxed_in": "r²SCAN+rVV10", "starting_structure": "a measured one from the Crystallography Open Database"}, "values": {"electron_mass_mₑ": 0.16, "electron_masses_by_direction_mₑ": {"in the ab plane": 1.2, "along c": 0.058}, "electron_density_of_states_mass_mₑ": 0.41, "effective_density_of_conduction_states_at_300_K_per_cm3": 6.5e+18, "conduction_bottom_at": "zone-boundary point k = (0, 0, 1)", "distance_to_the_next_conduction_band_eV": 0.79, "hole_mass_mₑ": 1.1, "hole_masses_by_direction_mₑ": {"in the ab plane": 1.1, "along c": 0.98}, "hole_density_of_states_mass_mₑ": 4.1, "effective_density_of_valence_states_at_300_K_per_cm3": 2.1e+20, "valence_top_at": "Γ", "distance_to_the_next_valence_band_eV": 0.0}, "ground_state": {"method": "r²SCAN+rVV10", "program": "dft", "energy_above_hull_meV_per_atom": 7, "magnetic_order": "none"}, "notes_on_the_results": {"notes": ["Two bands meet at the valence top.", "The gap of these bands, 0.49 eV, is well under HSE06's with spin–orbit coupling, 0.82, so a light band's mass is probably too light.", "The remaining notes are on the crystal's structure and ground state.", "Its volume ends 6% smaller than in the measured structure from which it began, which is beyond the usual error.", "In r²SCAN+rVV10, a gap as narrow as this crystal's is often half the real one, or less."], "on_the_method": {"known_error": "These bands' gap is far from HSE06's, which our tests don't cover, and a light band's mass can then be off by a factor of two or more."}}, "run_times": {"this_property": ["r²SCAN+rVV10 single point with band energies (9 atoms, 72 k-points, bands at 27 k-points): 14 s on 4 vCPUs (AMD EPYC).", "r²SCAN+rVV10 single point with band energies, 5 runs (9 atoms, 72 k-points): from 13 s (bands at 150 k-points) to 28 s (bands at 250 k-points) on 16 vCPUs (AMD EPYC), summing to 90 s.", "BoltzTraP2, band interpolation and Boltzmann transport (9 atoms, 4 bands, 641 irreducible k-points): 16 s on 4 vCPUs (AMD EPYC).", "Together these used 26 vCPU-minutes."]}}